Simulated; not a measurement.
{"formula": "RbReF6", "space_group": "R-3m", "property": "refractive index and optical absorption", "method": {"name": "r²SCAN by independent particles, moved to HSE06's gap, without excitons, local fields, phonons or spin–orbit coupling", "program": "our DFT code", "known_error": "We have no test on magnets, and in our tests on 54 other crystals with direct gaps over 1.2 eV, it missed the refractive index measured below the gap by 3% on average."}, "notes": ["Spin–orbit coupling, which is left out, may change the gap and this spectrum.", "The onsets share the error of HSE06's gap. In our one test on a magnet of a 4d or 5d metal HSE06's gap was about 2 eV wider than the measured one, and in 44 magnetic insulators of 3d metals it missed by 0.7 eV on average.", "Coordinates of k are in the reciprocal axes of the conventional cell.", "The remaining notes are on the crystal's structure and ground state.", "The magnetic orders were compared without spin–orbit coupling, which is strong on Re, and can change which is lowest.", "r²SCAN can choose the wrong magnetic order, or give one to a crystal that really has none."], "caution": "Some of these results are doubtful; see the notes after them.", "structure": {"cell": {"a": 7.731, "c": 7.671}, "sites": [["Rb", "3a", 0, 0, 0], ["Re", "3b", 0, 0, 0.5], ["F", "18h", 0.1135, 0.8865, 0.6468]], "relaxed_in": "r²SCAN", "starting_structure": "a calculated one, made by putting other elements into a structure from the Materials Project or the Crystallography Open Database and relaxing it with the learned potential PET-OMat"}, "values": {"refractive_index_at_long_wavelengths": 1.55, "electronic_permittivity": 2.41, "refractive_index_at_589_nm": 1.46, "refractive_index_at_589_nm_by_polarisation": {"across c": 1.45, "along c": 1.5}, "birefringence_at_long_wavelengths": 0.026, "birefringence_at_589_nm": 0.207, "abbe_number": null, "onset_of_direct_absorption_at_1_per_μm_eV": 1.97, "onset_above_band_gap_eV": 0.14, "onset_of_direct_absorption_at_10_per_μm_eV": 6.28, "direct_absorption_at_589_nm_per_μm": 2.7, "efficiency_of_an_ideal_solar_cell_0.5_μm_thick_by_direct_absorption_percent": 6.1}, "ground_state": {"method": "r²SCAN", "program": "our DFT code", "energy_above_hull_meV_per_atom": 0, "magnetic_order": "ferromagnetic", "kind_of_order_is_decided_in_this_method": false}, "repeats": [{"of": "an absorption spectrum", "report": ["Where the record gives no value, any figure that this repeat has for it isn't a value either.", "Optical spectrum by independent particles, in VASP with r²SCAN, on the structure that r²SCAN relaxed in our DFT code, without excitons, local fields, phonons or spin–orbit coupling. It takes from our DFT code what the highest bands add to ε₁. VASP's own direct gap at our DFT code's k-point is 0.38 eV, against 0.34 in our DFT code. VASP's spectrum is moved to the first run's gaps in HSE06, which weren't repeated here. VASP's usual k-meshes left some of the spectrum's values unsettled, so they are all from a denser run.", "It gives: Kane energy of the transition across the least direct gap, 0.00 eV; photon energy at which absorption reaches 1 per μm, 1.97 eV; height of the onset of absorption above the band gap, 0.15 eV; absorption coefficient at 589 nm, 2.38 per μm; spread of the onset of absorption between polarisations, 0.08 eV; refractive index at 589 nm, 1.50; birefringence at 589 nm, 0.155; electronic permittivity by independent particles, 2.45; long-wave birefringence by independent particles, 0.026; limiting solar efficiency of a film 500 nm thick, 5.8%.", "The order of its spins splits polarisations that the printed crystal makes alike, so we don't rely on its spread of the onsets."]}], "notes_on_the_results": {"notes": ["Every transition is moved up by 1.49 eV, which makes the least direct gap 1.83 eV, as in HSE06. That is also its band gap.", "The transition across r²SCAN's least direct gap, at the zone-boundary point k = (0.5, 0.5, 0), is forbidden or nearly so: its Kane energy 2|p|²/m is under 0.01 eV. No transition at that point up to 3.0 eV higher has a mean Kane energy of 1 eV.", "The polarisations' onsets lie close together: their spread, from where one reaches 1 per μm to where all do, is 0.07 eV.", "Up to 9 eV, the mean ε₂, smoothed by 0.1 eV, has peaks of 0.28 at 2.1 eV, 1.9 at 6.7 eV, 2.2 at 7.5 eV and 3.2 at 8.1 eV.", "Light of 589 nm lies above the direct gap, so the index there is the real part of a complex one, which we haven't tested and which can change fast with the wavelength. The mean index doesn't rise from 656 nm to 486, where it is 1.62 and 1.55, so it has no Abbe number.", "Sunlight (AM1.5G) offers 18.9 mA/cm² above the band gap of 1.83 eV, of which a film 500 nm thick on a mirror, with no reflection at its front, absorbs 4.4. With only the radiative loss of a perfect absorber with that gap, a film's efficiency would be 6.1%. That is as uncertain as the absorption near the edge.", "The shift exceeds the gap that it corrects, so the strength of the absorption near the edge is uncertain. Where that absorption is strong, the index is uncertain too, even at long wavelengths. In a magnet one shift for all transitions is crude, and those within an ion's own shell, which colour many such crystals, are missing. Its magnetic order, with its orbitals, has less symmetry than the given structure, and so adds to any difference between polarisations. Domains, or warmth, would average that part out. If p, d or f levels of Re form a band edge, spin–orbit coupling mixes them, which can brighten a weak or forbidden transition, though not one that parity forbids.", "The order of its spins splits polarisations that the given structure makes alike, so the spread of the onsets is unsure, and the birefringence may owe something to that order.", "The remaining notes are on the crystal's structure and ground state.", "The magnetic order is undecided, since the lowest states are too close to rank with confidence.", "A distortion to a lower symmetry strains the crystal by up to 2.0% and shifts atoms by up to 0.02 Å, which is averaged out in the structure that is given.", "Without a U, the gap in r²SCAN of a compound with moments on an open d shell can be several times too narrow."]}, "run_times": {"this_property": ["Our DFT code, HSE06 single point with band energies (8 atoms, 48 k-points, bands at 3 k-points, spin-polarised): 29 s on 16 vCPUs (Intel Xeon).", "Our DFT code, r²SCAN single point with independent-particle optics (8 atoms, 320 k-points, 67 bands, k·p interpolation between the k-points, spin-polarised): 25 s on 16 vCPUs (Intel Xeon).", "Our DFT code, r²SCAN single point with independent-particle optics (8 atoms, 320 k-points, 1 k-point for the optics, 16 empty bands, spin-polarised): 35 s on 16 vCPUs (Intel Xeon).", "Together these used 24 vCPU-minutes."]}}